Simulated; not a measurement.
{"property": "capture of carriers at a defect's level", "host": "rhombohedral LaAlO₃", "formula": "LaAlO3", "space_group": "R-3c", "defect": "a vacancy of Al", "symbol": "v_Al", "level": "(-1/-2)", "series": ["Capture at the levels of v_Al in rhombohedral LaAlO₃", "Capture at the (-1/-2) level of v_Al in rhombohedral LaAlO₃, alone and with a neighbouring defect", "Capture at the (-1/-2) level of defects on a site of Al in rhombohedral LaAlO₃", "Capture at the (-1/-2) level of a vacancy on a cation's site, in several hosts"], "method": "Every value is calculated by DFT, and not measured, in our plane-wave PAW DFT code. Each is under its method's name: the screened hybrid HSE06; DD-r²SCAN, which is r²SCAN with a share of 1/ε∞ = 0.226 of unscreened exact exchange; the middle-range hybrid HISS; or plain r²SCAN, whose gap is too narrow. The cell has 160 sites, on r²SCAN's lattice, with one mean-value k-point and smooth cutoffs centred on 510 eV (HSE06 and HISS) and 540 eV (DD-r²SCAN and r²SCAN). Each charge's start came from a search of many sites, shapes and spins in r²SCAN and HSE06, on an earlier build. HSE06 relaxed those starts. To find two states that a downhill path joins, one charge's structure is then given the other charge and relaxed. Each method relaxed both states at those spins, and followed each along the line through the minima, with closed shells kept unpolarised. Lower electronic states were searched for at both minima's structures, and not at the other points. The points take a looser SCF tolerance than the default, which moved a test's energy by under 0.2 meV. Where the carrier leaves its orbital on the defect, the difference of the two curves is extended as a straight line. Levels have Kumagai and Oba's correction (Phys. Rev. B 89, 195205), and count from that method's own band edges. The ions beyond the cell are added, as a second vibration that a point charge displaces, to the relaxation energies, Huang–Rhys factors, light, barriers and cross-sections. Cross-sections follow Alkauskas, Yan and Van de Walle (Phys. Rev. B 90, 075202), on each method's anharmonic curves. All take HSE06's electron–phonon coupling with the bands within 26 meV of the edge, uncorrected for the cell's charge, and a point charge's Sommerfeld factor at HSE06's harmonic mean mass. That analysis is by our own code. There is no spin–orbit coupling, dispersion term, vibrational entropy or narrowing of the gap by vibrations.", "lab_check": {"result": "This kind missed most of the marks that were set before it was compared with measurements. Only its levels passed. The figures are HSE06's, mostly for Si, Ge and GaN, and no gate oxide or silicon nitride was checked.", "levels": "Passed in HSE06 and DD-r²SCAN, and missed in the other two. 55 of 57 were found, and missed by 0.13 eV on average (10% of the gap), and by up to 0.67. DD-r²SCAN's missed by 0.13, HISS's by 0.18 and r²SCAN's by 0.28. Differences within a host missed by 0.14 eV, which is 90% of their mean size, though those over 0.2 eV had the right sign in 93% of pairs. The only three in oxides (Ga₂O₃ and ZnO) were all about 0.4 eV too shallow (34 to 71% of their depth). HSE06's gaps of GaN and AlN are 8% too narrow, and the other hybrids' 5 to 16% too wide. Oxides' gaps may be further off.", "relaxation_energies": "Missed. 20 were too large by 0.17 eV on average (53% of the measured mean), as an offset and not a factor, and the other hybrids' were larger still. In GaN about 0.07 eV of that comes from how the measured ones are defined. Changes within a host were good to 28%, and those over 0.1 eV had the right sign in 96% of pairs. Ten phonon energies were 37% too low, largely as they leave out the ions beyond the cell.", "light": "Missed. All 16 energies were too low, by 0.45 eV on average (17%; DD-r²SCAN's missed by 12% and HISS's by 11%) and by up to 1.3 in ZnO, though changes over 0.2 eV within a host all had the right sign. Ten widths in GaN were within 11% on average, but their order was unreliable.", "cross_sections": "Missed badly. 30 of 44 got a value. The 16 that release under three times their relaxation energy were off by a median factor of 10, and by up to 10⁵. The other 14 were off by a median factor of about 6,000, and by up to 10¹⁰ or more, nearly all too low, as were all 7 at attractive centres.", "barriers": "Missed. The cross-sections' own had a value for only 11, which missed by 0.02 eV on average, or as much as their size. Of the 16 classical barriers on the curves, 8 were under 0.1 eV, and the rest were 0.12 to 2.3 eV. So a high barrier or a small cross-section here doesn't show that the real capture is slow."}, "known_error": "A random sample, of 69 levels of 25 defects, was repeated in HSE06 in a cell about twice as large, at one k-point. In gaps over 2 eV the levels moved by 0.3% of the gap on average, the relaxation energies by 1.5% of their mean and the barriers by 5% of theirs. In narrower gaps those were 1.3%, 7% and 27%, the last mostly in a few cases. Cross-sections typically moved under twofold, but at worst by over 10⁵ (in Ge). By the later, fuller set of those repeats, about one in nine distances between the minima, and one in seven Huang–Rhys factors, moved by 10% or more. Searching 26 crossings in all coordinates changed their barriers by about 20% of their mean, and lowered 5 by over 0.1 eV. In a small cell, VASP's HSE06 repeated 172 sums of the two relaxation energies to 0.3% of their mean in the wider gaps, and to 0.5% in the narrower. In one more it ended in another electronic state, and was 55% higher. A barrier that rests on an extended curve is rough. Searching 61 defects again, with three times the random moves, found a lower state at 7 of their 183 stable charges (4%).", "definitions": "Q is the mass-weighted distance along the straight line from the higher charge's minimum (x = 0) to the lower's (x = 1). A charge's relaxation energy is its energy at the other's structure above its own minimum. Its phonon energy is from the cell's curvature along Q about that minimum, and its Huang–Rhys factor counts the phonons in its relaxation. A barrier on the curves is the least classical energy at which the two states meet, with the carrier at its band's edge. Tunnelling or a crossing off the line can make a real activation energy far lower, and a repulsive centre's field adds to it. Marcus's is (released − λ)²/4λ, for the mean relaxation energy λ, where the two are within twofold. A capture is inverted if it releases more than the final charge's relaxation energy. Light's energies are vertical ones, between the level and that band's edge. They're given where they lie in the gap and both charges keep the carrier on the defect, and don't show that it glows. A width is at half height, for a Gaussian. It takes one vibration along the line for all those in the cell, and so is narrower than they would give wherever soft and stiff ones both take part. A cross-section is for direct capture by many phonons alone, into one final structure, and is the coefficient over √(3kT/m), with the density-of-states mass. It leaves out capture through excited or hydrogen-like states, other vibrations, Auger capture and light, so a real one can be far larger. The carrier is taken to be in its band, though many oxides trap holes by themselves. A host's atom between the sites, with an empty site beside it, has sometimes just swung aside by about 1 Å, with its bonds whole. A small v is a vacancy.", "notes_with_values_in_HSE06_unless_they_name_another_method": ["Some of these results are doubtful; see the notes after them."], "band_gap_eV": {"HSE06": 5.47, "DD-r²SCAN": 6.24, "HISS": 6.16, "r²SCAN": 4.39}, "level_above_valence_band_eV": {"HSE06": 1.26, "DD-r²SCAN": 1.49, "HISS": 1.79, "r²SCAN": 0.1}, "distance_between_the_minima_u½Å": {"HSE06": 6.98, "DD-r²SCAN": 6.79, "HISS": 6.94, "r²SCAN": 7.16}, "longest_move_of_an_atom_Å": {"HSE06": 1.01, "DD-r²SCAN": 1.02, "HISS": 1.05, "r²SCAN": 1.03}, "part_of_each_relaxation_energy_from_ions_beyond_the_cell_eV": 0.33, "states": [{"charge": -1, "net_spin_μB": 0, "structure_in_HSE06": "One O lies between the sites, with 1 O at 1.45 Å and 2 La at 2.30 to 2.38 Å. A 6-fold site of Al is empty, 1.59 Å from the O. A 6-fold site of O is empty, 1.02 Å from the O. The two empty sites are 1.90 Å apart.", "relaxation_is_a_rough_one_from_an_extended_curve_in": "HSE06, DD-r²SCAN, HISS and r²SCAN", "relaxation_energy_eV": {"HSE06": 2.03, "DD-r²SCAN": 2.09, "HISS": 2.84, "r²SCAN": 0.68}, "phonon_energy_meV": {"HSE06": 85, "DD-r²SCAN": 86, "HISS": 90, "r²SCAN": 66}, "Huang_Rhys_factor": {"HSE06": 24.0, "DD-r²SCAN": 25.0, "HISS": 32.0, "r²SCAN": 9.6}}, {"charge": -2, "net_spin_μB": 1, "structure_in_HSE06": "A 6-fold site of Al is empty.", "relaxation_is_a_rough_one_from_an_extended_curve_in": "HSE06, DD-r²SCAN, HISS and r²SCAN", "relaxation_energy_eV": {"HSE06": 4.96, "DD-r²SCAN": 5.21, "HISS": 5.51, "r²SCAN": 4.79}, "phonon_energy_meV": {"HSE06": 39, "DD-r²SCAN": 41, "HISS": 42, "r²SCAN": 37}, "Huang_Rhys_factor": {"HSE06": 120.0, "DD-r²SCAN": 120.0, "HISS": 130.0, "r²SCAN": 130.0}}], "electron_capture": {"reaction": "v_Al(-1) + e⁻ → v_Al(-2)", "centre": "repulsive", "energy_released_eV": {"HSE06": 4.2, "DD-r²SCAN": 4.76, "HISS": 4.37, "r²SCAN": 4.29}, "barrier_rests_on_an_extended_curve_in": "HSE06, DD-r²SCAN, HISS and r²SCAN", "barrier_on_the_curves_eV": {"HSE06": 0.05, "DD-r²SCAN": 0.02, "r²SCAN": 0.02}, "Marcus's_barrier_eV": {"HISS": 0.0}, "no_cross_section": "No usable electron–phonon coupling was obtained."}, "hole_capture": {"reaction": "v_Al(-2) + h⁺ → v_Al(-1)", "centre": "attractive", "energy_released_eV": {"HSE06": 1.26, "DD-r²SCAN": 1.49, "HISS": 1.79, "r²SCAN": 0.1}, "barrier_rests_on_an_extended_curve_in": "HSE06, DD-r²SCAN and r²SCAN", "barrier_on_the_curves_eV": {"r²SCAN": "0.3 to 0.8, by where the extension begins"}, "Marcus's_barrier_eV": {"HISS": 0.34}, "no_cross_section": "No usable electron–phonon coupling was obtained."}, "agreement_between_methods": {"the_level_lies": {"in the gap's lower half": "HSE06, DD-r²SCAN, HISS and r²SCAN"}, "the_lower_barrier_on_the_curves_is": {"the electron's": "HSE06, DD-r²SCAN and HISS"}, "the_electron's_capture_is": {"not inverted": "HSE06, DD-r²SCAN, HISS and r²SCAN"}, "the_hole's_capture_is": {"not inverted": "HSE06, DD-r²SCAN, HISS and r²SCAN"}, "range_of_λ_among_the_hybrids_as_percent_of_its_mean": 18}, "atoms_in_HSE06": {"orbital_that_takes_the_carrier": "By Löwdin's projections at x = 0.44 and one k-point, which can make like atoms differ, it has 38% on O2 (mostly p), 34% on O1 (mostly p) and 7% on O11 (mostly p), and 3% on the half of the atoms that is furthest from the defect.", "bonds_and_near_distances_that_change_most_Å_from_-1_to_-2": ["O2–O1 1.450 → 2.990", "Al1–O1 2.821 → 1.824", "La3–O1 3.273 → 2.574", "O4–O1 3.471 → 4.121", "La4–O1 3.473 → 2.843", "O2–O11 2.70 → 2.32", "La5–O2 2.795 → 2.484", "O3–O2 3.839 → 4.144", "O5–O1 2.614 → 2.883", "La1–O12 2.697 → 2.959"], "shortest_distances_between_a_vacancy's_neighbours_Å": ["O–O 1.45 → 2.99 (2.68 in the perfect crystal)", "O–O 2.61 → 2.88 (2.68 in the perfect crystal)", "O–O 2.71 → 2.91 (2.70 in the perfect crystal)", "O–O 2.78 → 2.88 (2.68 in the perfect crystal)", "O–O 2.88 → 2.84 (2.70 in the perfect crystal)", "O–O 2.81 → 2.94 (2.70 in the perfect crystal)"], "columns": "atom | place at x = 0, in Å from the defect's middle | move to x = 1, in Å | moments at x = 0 and 1, in μB | Bader charges likewise", "nearest_atoms": ["O1 | 0.57 -0.18 0.18 | 0.05 0.55 -0.84 | 0.00 0.02 | -0.70 -1.48", "O2 | 0.38 -1.06 1.32 | -0.14 -0.26 0.45 | 0.00 0.60 | -0.84 -1.05", "O3 | -2.30 0.78 -0.73 | -0.03 -0.03 0.00 | 0.00 0.00 | -1.49 -1.49", "O4 | -2.48 -0.94 1.65 | -0.09 0.04 -0.03 | 0.00 0.00 | -1.49 -1.49", "Al1 | 1.82 1.40 -1.80 | -0.08 -0.07 0.06 | 0.00 0.00 | 2.57 2.58", "O5 | -0.81 1.47 1.68 | 0.03 -0.03 -0.04 | 0.00 0.01 | -1.50 -1.49", "O6 | -1.25 -1.96 -0.75 | 0.10 0.01 0.07 | 0.00 0.02 | -1.48 -1.48", "La1 | 1.77 -1.94 -0.68 | -0.14 0.17 0.04 | 0.00 0.01 | 2.17 2.19", "La2 | 1.66 1.37 1.62 | -0.06 -0.04 -0.12 | 0.00 0.01 | 2.18 2.18", "O7 | 0.20 1.81 -2.65 | 0.04 0.13 -0.14 | 0.00 0.00 | -1.60 -1.60", "O8 | 1.44 2.75 -0.57 | 0.09 0.12 -0.05 | 0.00 0.00 | -1.60 -1.60", "O9 | 1.81 -0.25 -2.69 | 0.10 0.03 -0.19 | 0.00 0.00 | -1.61 -1.59", "La3 | -1.04 -0.33 -2.66 | 0.06 0.08 0.09 | 0.00 0.00 | 2.20 2.19", "O10 | 3.13 0.73 -0.66 | 0.11 0.00 -0.05 | 0.00 0.00 | -1.60 -1.59", "La4 | -1.05 2.81 -0.56 | 0.05 -0.09 0.00 | 0.00 0.00 | 2.18 2.18", "La5 | -1.04 -0.20 3.57 | 0.00 -0.02 0.03 | 0.00 0.00 | 2.19 2.20", "La6 | -1.03 -3.20 1.41 | -0.03 -0.11 0.05 | 0.00 0.00 | 2.20 2.19", "O11 | 0.35 -2.61 3.53 | 0.09 -0.08 0.11 | 0.00 0.26 | -1.59 -1.42", "O12 | 3.11 -4.28 -0.68 | 0.04 -0.03 0.02 | 0.00 0.00 | -1.59 -1.59"]}, "curves_in_HSE06": {"columns": "x | Q in u½Å | the cell's energy in eV above its own minimum, of v_Al(-1) | of v_Al(-2). Brackets mark a point that the curve leaves out, as one charge's electrons are changing their state there or before it, and a dash one that wasn't obtained.", "points": ["-0.21 | -1.46 | 2.667 | –", "-0.17 | -1.16 | 1.451 | –", "-0.12 | -0.83 | 0.626 | –", "-0.09 | -0.60 | 0.298 | (4.816)", "0.00 | 0.00 | 0.000 | (4.421)", "0.11 | 0.78 | 0.275 | 3.167", "0.22 | 1.55 | 0.803 | 2.117", "0.33 | 2.33 | 1.306 | 1.471", "0.44 | 3.10 | 1.647 | 1.069", "0.56 | 3.88 | 1.794 | 0.784", "0.67 | 4.65 | 1.795 | 0.537", "0.78 | 5.43 | 1.718 | 0.294", "0.89 | 6.20 | (1.624) | 0.089", "1.00 | 6.98 | (1.589) | 0.000", "1.15 | 7.99 | (1.844) | 0.224", "1.23 | 8.59 | (2.265) | 0.636", "1.33 | 9.25 | (3.075) | 1.442", "1.42 | 9.88 | (4.279) | 2.648"]}, "host_crystal": {"primitive_cell_Å": ["-2.6844 1.5498 4.3704", "-2.6844 -1.5498 -4.3704", "0.0000 -3.0997 4.3704"], "supercell_matrix": [[-1, 1, -1], [-1, 1, 3], [3, 1, -1]], "nearest_image_Å": 13.1, "means_over_directions_in_r²SCAN": {"optical_permittivity": 4.42, "static_permittivity": 27.1, "mean_longitudinal_optical_phonon_meV": 78}, "masses_of_one_band_and_valley_in_HSE06": {"electron": {"density_of_states": 0.57, "harmonic_mean": 0.56}, "hole": {"density_of_states": 2.6, "harmonic_mean": 1.6}}}, "notes_on_the_results": {"notes_with_values_in_HSE06_unless_they_name_another_method": ["v_Al(-1) is never the lowest charge (a negative U), by at least 0.07 eV: 0 and -3 are equal at 1.10 eV from the valence band's edge.", "In r²SCAN the search's lowest v_Al(-1) had a net spin of 2 μB, but that method's values here are at HSE06's spin.", "v_Al(-2) is never the lowest charge (a negative U), by at least 0.23 eV: 0 and -3 are equal at 1.10 eV from the valence band's edge.", "In HSE06, DD-r²SCAN and r²SCAN a curve has a hump between the minima, so the straight line is a poor path, and its barriers, phonon energies and cross-sections may be far off.", "In HISS an atom moves by over 0.6 Å, so one straight vibration describes the change only roughly."]}, "run_times": ["HSE06 relaxation and search for lower electronic states in our DFT code, 3 runs (159 atoms): 21 to 41 s each on one H100.", "HSE06 in our DFT code: both charges' relaxations, the points of both curves, and the searches for lower electronic states (159 atoms): 245 s on one H100.", "HSE06 relaxation of the perfect supercell, and band edges in the primitive cell, in our DFT code (160 atoms): 13 s on one H100.", "HSE06 electron–phonon couplings with the band edges in our DFT code (159 atoms): 78 s on one H100.", "DD-r²SCAN in our DFT code: both charges' relaxations, the points of both curves, and the searches for lower electronic states (159 atoms): 316 s on one H100.", "DD-r²SCAN relaxation of the perfect supercell, and band edges in the primitive cell, in our DFT code (160 atoms): 14 s on one H100.", "HISS in our DFT code: both charges' relaxations, the points of both curves, and the searches for lower electronic states (159 atoms): 359 s on one H100.", "HISS relaxation of the perfect supercell, and band edges in the primitive cell, in our DFT code (160 atoms): 25 s on one H100.", "r²SCAN in our DFT code: both charges' relaxations, the points of both curves, and the searches for lower electronic states (159 atoms): 1,510 s on 32 vCPUs (AMD EPYC 9755).", "r²SCAN relaxation of the perfect supercell, and band edges in the primitive cell, in our DFT code (160 atoms): 40 s on 32 vCPUs (Intel Xeon)."]}